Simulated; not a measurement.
{"formula": "K2NaPaBr8", "space_group": "P2/m", "property": "effective masses", "method": {"name": "r²SCAN+rVV10 without spin–orbit coupling or phonons, as the bare bands' conductivity masses, averaged over each edge's carriers at 300 K", "program": "The DFT code and BoltzTraP2 26.3.1"}, "notes": ["A carrier's mass is the harmonic mean over directions.", "The distance to the next band is the least at one k-point, among the states within 0.1 eV of the edge.", "A density-of-states mass gives the effective density of states at 300 K, and can lie under the conductivity mass where a band isn't parabolic.", "Values are capped at 50 mₑ. A heavier mass is only rough, and the interpolation's noise can make it far too light.", "In reality an actinide's 5f bands are much changed by spin–orbit coupling and by correlation, which are left out, so the figures for any edge that is made of them are only a rough guide.", "Coordinates of k are in the reciprocal axes of the conventional cell.", "The remaining notes are on the crystal's structure and ground state.", "Few compounds of Pa have been made, so a missing competing phase is likelier than usual.", "Where empty 5f levels set the gap, that in r²SCAN+rVV10 can be far narrower than a hybrid functional's, and we haven't tested it against measurement.", "With spin–orbit coupling a gap in r²SCAN+rVV10 is usually too narrow, so it needn't be nearer the real one than the gap without."], "caution": "Some of these results are doubtful; see the notes after them.", "structure": {"cell": {"a": 6.435, "b": 9.164, "c": 7.613, "beta": 91.19}, "sites": [["K", "2i", 0, 0.2317, 0], ["Na", "1g", 0.5, 0, 0.5], ["Pa", "1h", 0.5, 0.5, 0.5], ["Br", "2m", 0.2445, 0, 0.2136], ["Br", "2n", 0.2754, 0.5, 0.1915], ["Br", "4o", 0.2537, 0.2888, 0.6296]], "relaxed_in": "r²SCAN+rVV10", "starting_structure": "a calculated one from the Alexandria database"}, "values": {"electron_mass_mₑ": "over 50", "electron_masses_by_direction_mₑ": {"along a": "over 50", "along b": "over 50", "along c": "over 50"}, "electron_density_of_states_mass_mₑ": 27, "effective_density_of_conduction_states_at_300_K_per_cm3": 3.4e+21, "conduction_bottom_at": "zone-boundary point k = (0.5, 0, −0.5)", "distance_to_the_next_conduction_band_eV": 0.22, "hole_mass_mₑ": 13, "hole_masses_by_direction_mₑ": {"at 6° from [10−1]": 4.9, "at 4° from [101]": 48, "along b": "over 50"}, "hole_density_of_states_mass_mₑ": 12, "effective_density_of_valence_states_at_300_K_per_cm3": 1e+21, "valence_top_at": "zone-boundary point k = (0.5, 0.5, −0.5)", "distance_to_the_next_valence_band_eV": 0.15}, "ground_state": {"method": "r²SCAN+rVV10", "program": "dft", "energy_above_hull_meV_per_atom": 81, "magnetic_order": "none"}, "notes_on_the_results": {"notes": ["The conduction band comes within 0.02 eV of its bottom at the zone-boundary point k = (0.5, 0.5, −0.5) too.", "Electrons, whose edge lies at the zone-boundary point k = (0.5, 0, −0.5): 370 mₑ along a, 2600 along b and 38000 along c, with a harmonic mean of 960. Their band comes within 0.02 eV of that edge at the zone-boundary point k = (0.5, 0.5, −0.5), where the gap counts as direct. Their density-of-states mass, with all bands and valleys, is 26.6 mₑ. At the edge's own wavevector, the next band lies 0.27 eV higher. Among the states within 0.1 eV of the edge, that vertical distance falls to about 0.22 eV.", "Holes, whose edge lies at the zone-boundary point k = (0.5, 0.5, −0.5): 4.92 mₑ at 6° from [10−1], 48.3 at 4° from [101] and 170 along b, with a harmonic mean of 13.1. Their density-of-states mass, with all bands and valleys, is 11.9 mₑ. At the edge's own wavevector, the next band lies 0.33 eV lower. Among the states within 0.1 eV of the edge, that vertical distance falls to about 0.15 eV.", "With spin–orbit coupling the conduction bottom is at Γ, so the electrons' masses may differ from these.", "The gap of these bands, 1.06 eV, is well under HSE06's with spin–orbit coupling, 2.00, so their edges may be other states than the real ones, or have other shapes."], "on_the_method": {"known_error": "We have no test on bands as narrow as its electrons' and holes', whose masses depend strongly on the functional, and whose real carriers often hop as small polarons."}}, "run_times": {"this_property": ["r²SCAN+rVV10 single point with band energies, 4 runs (12 atoms, 24 k-points): from 7 s (bands at 42 k-points) to 41 s (bands at 320 k-points) on 16 vCPUs, summing to 75 s.", "BoltzTraP2, band interpolation and Boltzmann transport (12 atoms, 9 bands, 235 irreducible k-points): 5 s on 4 vCPUs (AMD EPYC).", "Together these used 20 vCPU-minutes."]}}